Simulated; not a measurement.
{"formula": "RhSb3", "space_group": "Im-3", "property": "relaxed structure and ground state", "method": {"name": "BLYP", "program": "dft", "in_general": "The crystal is relaxed with density functional theory in a plane-wave PAW code, using BLYP, a GGA functional, with spin. DFT starts from a learned potential's guess (PET-MAD or PET-OMat) where that lies near the starting structure, and from the starting structure too where the guess goes far. A few collinear magnetic orders are tried wherever a moment survives, and the relaxation keeps the starting symmetry unless such an order lowers it. All this is at 0 K, for perfectly ordered crystals, without zero-point energy, spin–orbit coupling, a Hubbard U or long-range dispersion forces."}, "structure": {"cell": {"a": 9.576}, "sites": [["Rh", "8c", 0.25, 0.25, 0.25], ["Sb", "24g", 0, 0.154, 0.3396]], "relaxed_in": "BLYP", "starting_structure": "a measured one from the Crystallography Open Database", "before_relaxation": {"space_group": "Im-3", "cell": {"a": 9.232}, "sites": [["Rh", "8c", 0.25, 0.25, 0.25], ["Sb", "24g", 0, 0.1517, 0.342]]}}, "values": {"volume_Å3_per_atom": 27.44, "density_g_per_cm3": 7.08, "formation_energy_eV_per_atom": -0.289, "band_gap_eV": 0.0, "magnetic_order": "none"}, "measured": ["Measured at an unlisted temperature: a = 9.232 Å (Acta Chemica Scandinavica A 28, 99, 1974; COD 9015265). The relaxed volume is 11.6% larger. In the measured cell, the relaxed fractional coordinates put every atom within 0.04 Å of its measured place."], "notes_on_the_results": {"notes": ["Relaxed RhSb₃: space group Im-3, 16 atoms in the primitive cell, 27.44 Å³ per atom, 7.08 g/cm³", "Neighbours: Rh has 6 Sb at 2.70 Å [octahedron, angles 85 to 95°]. Sb has 2 Rh at 2.70 Å and 2 Sb at 2.95 and 3.07 Å.", "Formation energy: −0.289 eV per atom, from fcc Rh (space group Fm-3m) and rhombohedral Sb (space group R-3m).", "Magnetism: no moments survive from a start with parallel spins.", "Band gap (BLYP): none, as the valence and conduction bands overlap, by at least 0.10 eV. The density of states at the Fermi level, averaged over about 0.1 eV, is under 0.02 per eV per atom."]}, "run_times": {"this_calculation": ["BLYP single point, 4 runs (16 atoms): from 10 s (5×5×5 k-mesh, light settings) to 30 s (5×5×5 k-mesh, spin-polarised, light settings) on 4 vCPUs, summing to 77 s.", "BLYP relaxation (16 atoms, 5×5×5 k-mesh, 6 steps): 44 s on 16 vCPUs (Intel Xeon).", "BLYP single point with band energies, 3 runs (16 atoms, 5×5×5 k-mesh): from 12 s (bands at 12 k-points) to 54 s (bands at 35 k-points) on 4 vCPUs, summing to 99 s.", "BLYP single point with band energies (16 atoms, 5×5×5 k-mesh, bands at 133 k-points): 17 s on 16 vCPUs (AMD EPYC).", "Together these used 28 vCPU-minutes."]}}